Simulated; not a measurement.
{"formula": "YVO3", "space_group": "C2/c", "property": "electric field gradients and quadrupole couplings", "method": {"name": "r²SCAN+U (U = 1 eV on V)", "program": "dft", "known_error": "In our tests on 74 crystals, none a known magnet or with a U, 83 quadrupole couplings lay typically 10% from the measured ones, but small ones can be far off, and in four salts with nearly degenerate d orbitals Fe's Mössbauer splittings were mostly 1.6 to 3 times too large."}, "notes": ["The gradients are for atoms at rest. Vzz is the tensor's principal value of largest size. A coupling is the size of eQVzz/h, for the isotope's tabulated quadrupole moment Q (Stone, IAEA, INDC(NDS)-0833, 2021). A site's number counts its element's sites in the structure's order.", "The remaining notes are on the crystal's structure and ground state.", "In our tests on oxides, the gap in r²SCAN with a U missed measured ones by 0.5 eV on average, and was about as often too wide as too narrow.", "r²SCAN+U can choose the wrong magnetic order, or give one to a crystal that really has none."], "caution": "Some of these results are doubtful; see the notes after them.", "structure": {"cell": {"a": 9.627, "b": 5.501, "c": 9.219, "beta": 110.49}, "sites": [["Y", "8f", 0.1418, 0.1905, 0.6338], ["V", "4c", 0.25, 0.25, 0], ["V", "4e", 0, 0.2814, 0.25], ["O", "8f", 0.0667, 0.2266, 0.0702], ["O", "8f", 0.1484, 0.4596, 0.8252], ["O", "8f", 0.1706, 0.0411, 0.3653]], "relaxed_in": "r²SCAN+U (U = 1 eV on V)", "starting_structure": "a calculated one from the Alexandria database"}, "values": {"sites": {"Y": {"Vzz_1e21_V_per_m2": 8.46, "asymmetry": 0.84}, "V1": {"Vzz_1e21_V_per_m2": -6.1, "asymmetry": 0.71, "Vzz_axis": "at 70° to its shortest bond (to O)", "isotope": "51V", "quadrupole_coupling_size_MHz": 7.67, "highest_NQR_line_MHz": 1.55}, "V2": {"Vzz_1e21_V_per_m2": -7.55, "asymmetry": 0.1, "Vzz_axis": "at 53° to its shortest bond (to O)", "isotope": "51V", "quadrupole_coupling_size_MHz": 9.49, "highest_NQR_line_MHz": 2.03}, "O1": {"Vzz_1e21_V_per_m2": 3.16, "asymmetry": 0.74, "isotope": "17O", "quadrupole_coupling_size_MHz": 1.96, "highest_NQR_line_MHz": 0.54}, "O2": {"Vzz_1e21_V_per_m2": -2.01, "asymmetry": 0.96, "isotope": "17O", "quadrupole_coupling_size_MHz": 1.24, "highest_NQR_line_MHz": 0.33}, "O3": {"Vzz_1e21_V_per_m2": -2.78, "asymmetry": 0.6, "isotope": "17O", "quadrupole_coupling_size_MHz": 1.72, "highest_NQR_line_MHz": 0.486}}}, "ground_state": {"method": "r²SCAN+U", "program": "dft", "energy_above_hull_meV_per_atom": 50, "magnetic_order": "antiferromagnetic"}, "notes_on_the_results": {"notes": ["By Löwdin's projections, V1's d orbitals hold 3.32 electrons, and dxy + dx²−y² − (dxz + dyz)/2 − dz² is −0.58, with z along the axis of Vzz; V2's d orbitals hold 3.30 electrons, and dxy + dx²−y² − (dxz + dyz)/2 − dz² is −0.51, with z along the axis of Vzz. These counts move charge from anions to cations, so they compare only between sites with like neighbours, and to about 0.03 electron. A positive imbalance makes Vzz more positive, but uneven p orbitals, which aren't counted, often outweigh it.", "The gradients are those of the magnetic state, whose order, uneven filling of the orbitals or slight distortion can give a site a gradient or an asymmetry that the structure's symmetry forbids. Where it makes a site's atoms differ, the largest is given. Vzz runs from +8.15 to +8.46 at Y, from +2.87 to +3.16 at O1 and from −2.01 to +1.91 at O2. An NQR line leaves out the hyperfine field of that order, which would split it.", "Where the asymmetry is near 1, Vzz's sign and axis say little.", "The remaining notes are on the crystal's structure and ground state.", "The crystal lies 50 meV per atom above another structure of this formula, a measured one (COD 1531189) in space group Pnma.", "In its magnetic order, a distortion strains the crystal by up to 0.2%, which is averaged out in the structure that is given.", "The electrons with a U may settle in several states, and this is the lowest that a search found in this cell."]}, "run_times": {"this_property": ["r²SCAN+U single point with electric field gradients (40 atoms, 96 k-points, spin-polarised): 1.7 min on 16 vCPUs (AMD EPYC).", "r²SCAN+U single point (40 atoms, 96 k-points, spin-polarised): 2.2 min on 16 vCPUs (AMD EPYC).", "Together these used 62 vCPU-minutes."]}}